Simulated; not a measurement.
{"material": "ScP on 6H-SiC(000-1)", "family": "contacts to silicon carbide", "design": {"semiconductor": "6H-SiC", "face": "(000-1)", "contact": "ScP"}, "name": "ScP on 6H-SiC(000-1)", "semiconductor": "6H-SiC", "semiconductor_face": "(000-1)", "contact": "ScP", "contact_structure": "relaxed from COD 2310238", "contact_space_group": "Fm-3m", "spin": "none, so any magnetic order is left out", "terminating_element": null, "segregated_element": null, "method": "Periodic cells of alternating semiconductor and contact, each with two interfaces and its own orientation of the contact, which takes the strain. The learned potential PET-MAD chose each cell's endings and arrangement. Our DFT code then relaxed all but the semiconductor's middle in r²SCAN (PAW, 480 eV). A barrier joins r²SCAN's Fermi level to the bulk's HSE06 band edges through the electrostatic potential in that middle, with spin–orbit coupling in the valence edge. It is the named face's, and the interface energy is the mean of that face's and the opposite one's. The interface energy is against the bulk semiconductor and the strained contact, whose strain energy is the learned potential's, at the chemical potentials given, which are in the middle of any range that is left free, and against the pure element for any added atoms. That with no reservoir has each cell at the potentials that favour it least, of those that the two crystals allow. A relaxation has settled once its forces are under 0.12 eV/Å and the next step promises under 0.03 eV, or once they are under 0.35 eV/Å and two steps have gained under 0.03 eV.", "check_against_measurements": {"summary": "This method failed its comparison with measurements on such contacts. Against 8 published barriers of cleanly laid or reacted contacts on bare 6H-SiC, it was 0.39 eV off (root mean square), and 0.18 eV too high on average. Seven more, on oxygen-covered 3C-SiC, were 0.71 eV too low. Over all 15, the difference between two contacts was 0.51 eV off, which is worse than the 0.41 eV of predicting none, and had the right sign in only 12 of 23 pairs that differ by 0.2 eV or more. Most compounds, and interface energies, are unchecked. The calculated gaps are 0.11 to 0.14 eV under the measured ones in Hara's thesis (Kyoto University). So these values are this method's, and aren't known to be a real contact's.", "properties": {}}, "notes": ["on this polar face the barrier is rough, as the potential's slope in the semiconductor's middle is followed in a straight line to the face", "every interface is clean and at 0 K; the search lets the outer 3 to 4 Å of each crystal mix, which for a reactive metal can take up most or all of the contact, as that may be only 11 Å thick", "the search is short and can miss the lowest arrangement, and the barriers have no image lowering or band bending", "the k-mesh is shifted to leave out the zone's centre, so states at a band's very edge aren't sampled; a negative barrier means that the Fermi level lies in the band, and its size is rough", "VASP supplied the band edges' small steps from the k-mesh to the true extrema, and the spin–orbit shift", "the search could add or remove outer atoms, so the element that meets the contact needn't be the one that usually ends this face"], "electron_barrier_eV": 1.84, "hole_barrier_eV": 1.07, "hse06_band_gap_eV": 2.91, "interface_energy_J_per_m2": 1.92, "interface_energy_with_no_reservoir_J_per_m2": 3.08, "values_are": "means over the cells", "cells_without_a_result": 0, "barrier_standard_error_eV": 0.19, "barrier_standard_error_is": "from the 0.27 eV by which such a contact's cells usually scatter", "chemical_potentials_against_the_elements_eV": {"Si": -0.36, "C": -0.36, "Sc": -1.71, "P": -1.71}, "cells": [{"contact_face": "(100)", "contact_strains_percent": [0.2, -3.6], "area_angstrom2": 41.0, "formula": "C45P14Sc17Si46", "electron_barrier_eV": 2.01, "hole_barrier_eV": 0.89, "interface_energy_J_per_m2": 2.05, "rough_electron_barrier_at_the_opposite_face_eV": 0.93, "k_mesh": [6, 4, 1], "largest_force_eV_per_angstrom": 0.105, "relaxation_settled": true, "thickest_mixed_layer_angstrom": 0.0, "contact_atoms": 31, "contact_atoms_over_3.6_angstrom_from_the_semiconductors": 23, "structure_from_the_learned_potential": {"lattice_angstrom": [[4.615, 2.664, 0.0], [-6.153, 5.329, 0.0], [-0.138, -0.688, 38.116]], "species": ["P", "P", "P", "Sc", "Sc", "Sc", "Sc", "Sc", "Sc", "P", "P", "Si", "Si", "Si", "Si", "Si", "Si", "C", "C", "C", "C", "C", "Si", "Si", "Si", "Si", "Si", "C", "C", "C", "C", "C", "Si", "Si", "Si", "Si", "Si", "C", "C", "C", "C", "C", "Si", "Si", "Si", "Si", "Si", "C", "C", "C", "C", "C", "Si", "Si", "Si", "Si", "Si", "C", "C", "C", "C", "C", "Si", "Si", "Si", "Si", "Si", "C", "C", "C", "C", "C", "Si", "Si", "Si", "Si", "Si", "C", "C", "C", "C", "C", "Si", "Si", "Si", "Si", "Si", "C", "C", "C", "C", "C", "Si", "Si", "Si", "Si", "Si", "C", "C", "C", "C", "C", "Sc", "Sc", "P", "P", "P", "Sc", "Sc", "Sc", "Sc", "Sc", "Sc", "P", "P", "P", "Sc", "Sc", "Sc", "P", "P", "P"], "cartesian_positions_angstrom": [[0.044, 1.807, -15.68], [1.094, 5.368, -15.623], [-2.502, 6.266, -15.604], [-4.799, 4.919, -15.639], [-1.219, 4.049, -15.638], [2.347, 3.139, -15.601], [0.028, 1.792, -13.151], [1.136, 5.393, -13.067], [-2.453, 6.284, -13.056], [-4.747, 4.926, -12.719], [-1.186, 4.084, -12.719], [2.32, 3.118, -12.448], [-4.622, 4.507, -10.457], [-1.485, 4.405, -10.455], [-0.007, 1.775, -10.387], [1.579, 4.348, -10.361], [3.013, 1.861, -10.359], [-1.548, 6.225, -9.901], [-3.076, 3.545, -9.902], [1.538, 0.894, -9.728], [0.006, 3.555, -9.728], [3.098, 3.568, -9.633], [-1.538, 6.222, -7.914], [-3.074, 3.554, -7.914], [-4.616, 6.218, -7.851], [-0.001, 3.555, -7.85], [3.079, 3.555, -7.794], [-3.063, 5.325, -7.283], [0.002, 5.346, -7.283], [-1.53, 7.978, -7.242], [-1.548, 2.681, -7.242], [1.53, 2.661, -7.224], [-3.07, 5.326, -5.362], [-1.544, 2.674, -5.343], [0.001, 5.337, -5.361], [0.005, -0.008, -5.343], [1.534, 2.662, -5.336], [1.544, 0.883, -4.724], [-3.081, 3.556, -4.724], [-1.538, 6.212, -4.724], [3.079, 3.554, -4.724], [-0.002, 3.56, -4.724], [1.538, 0.888, -2.831], [-3.077, 3.553, -2.831], [-1.538, 6.217, -2.831], [3.077, 3.553, -2.831], [0.0, 3.553, -2.831], [0.0, 1.776, -2.204], [-4.615, 4.441, -2.204], [-3.077, 7.105, -2.204], [1.538, 4.441, -2.204], [-1.538, 4.441, -2.204], [0.0, 1.776, -0.317], [-4.615, 4.441, -0.317], [-3.077, 7.105, -0.317], [1.538, 4.441, -0.317], [-1.538, 4.441, -0.317], [-3.077, 5.329, 0.307], [-1.538, 2.664, 0.307], [0.0, 5.329, 0.307], [0.0, 0.0, 0.307], [1.538, 2.664, 0.307], [-3.077, 5.329, 2.2], [-1.538, 2.664, 2.2], [0.0, 5.329, 2.2], [0.0, 0.0, 2.2], [1.538, 2.664, 2.2], [0.0, 1.776, 2.831], [-4.615, 4.441, 2.831], [-3.077, 7.105, 2.831], [1.538, 4.441, 2.831], [-1.538, 4.441, 2.831], [-0.001, 1.776, 4.724], [-4.616, 4.439, 4.722], [-3.076, 7.102, 4.723], [1.54, 4.437, 4.724], [-1.54, 4.44, 4.723], [1.536, 0.886, 5.348], [-3.079, 3.548, 5.347], [-1.536, 6.216, 5.35], [3.08, 3.546, 5.349], [-0.002, 3.555, 5.348], [1.534, 0.887, 7.238], [-3.076, 3.545, 7.238], [-0.008, 3.56, 7.24], [3.082, 3.538, 7.241], [-1.531, 6.218, 7.245], [-3.072, 5.328, 7.836], [1.528, 2.668, 7.838], [-1.538, 2.649, 7.84], [-6.144, 5.318, 7.88], [-0.002, 5.338, 7.88], [-3.103, 5.31, 9.725], [1.469, 2.696, 9.733], [-1.542, 2.583, 9.736], [-6.096, 5.341, 9.808], [0.043, 5.367, 9.809], [3.069, 3.497, 10.371], [-0.048, 3.568, 10.371], [1.565, 0.93, 10.388], [-3.023, 3.549, 10.388], [-1.572, 6.194, 10.479], [2.949, 1.893, 11.798], [-1.498, 4.269, 11.798], [-0.381, 6.884, 14.276], [2.249, 2.47, 14.35], [-1.352, 3.377, 14.351], [-0.044, 1.138, 14.583], [0.963, 4.722, 14.59], [-2.683, 5.557, 14.758], [2.231, 2.471, 17.173], [-0.356, 6.894, 17.158], [-1.354, 3.355, 17.17], [-2.661, 5.565, 17.244], [0.949, 4.688, 17.149], [-0.078, 1.135, 17.139], [-0.079, 1.129, 19.807], [-2.645, 5.575, 19.869], [0.952, 4.683, 19.827], [-0.336, 6.9, 19.83], [-1.359, 3.352, 19.832], [2.225, 2.464, 19.841]]}, "structure_relaxed_in_r2scan": {"lattice_angstrom": [[4.615, 2.664, 0.0], [-6.153, 5.329, 0.0], [-0.11, -0.665, 38.122]], "species": ["P", "P", "P", "Sc", "Sc", "Sc", "Sc", "Sc", "Sc", "P", "P", "Si", "Si", "Si", "Si", "Si", "Si", "C", "C", "C", "C", "C", "Si", "Si", "Si", "Si", "Si", "C", "C", "C", "C", "C", "Si", "Si", "Si", "Si", "Si", "C", "C", "C", "C", "C", "Si", "Si", "Si", "Si", "Si", "C", "C", "C", "C", "C", "Si", "Si", "Si", "Si", "Si", "C", "C", "C", "C", "C", "Si", "Si", "Si", "Si", "Si", "C", "C", "C", "C", "C", "Si", "Si", "Si", "Si", "Si", "C", "C", "C", "C", "C", "Si", "Si", "Si", "Si", "Si", "C", "C", "C", "C", "C", "Si", "Si", "Si", "Si", "Si", "C", "C", "C", "C", "C", "Sc", "Sc", "P", "P", "P", "Sc", "Sc", "Sc", "Sc", "Sc", "Sc", "P", "P", "P", "Sc", "Sc", "Sc", "P", "P", "P"], "cartesian_positions_angstrom": [[0.026, 1.795, -15.666], [1.071, 5.358, -15.614], [-2.526, 6.241, -15.6], [-4.837, 4.906, -15.693], [-1.237, 4.027, -15.693], [2.329, 3.124, -15.618], [-0.031, 1.76, -13.148], [1.097, 5.396, -13.083], [-2.486, 6.24, -13.075], [-4.79, 4.912, -12.708], [-1.207, 4.064, -12.713], [2.247, 3.077, -12.513], [-4.612, 4.514, -10.426], [-1.475, 4.411, -10.425], [0.012, 1.786, -10.426], [1.583, 4.36, -10.376], [3.028, 1.859, -10.376], [-1.533, 6.231, -9.872], [-3.064, 3.553, -9.876], [1.554, 0.907, -9.722], [0.021, 3.561, -9.722], [3.108, 3.574, -9.657], [-1.535, 6.225, -7.905], [-3.069, 3.554, -7.906], [-4.608, 6.227, -7.858], [0.01, 3.556, -7.858], [3.088, 3.561, -7.82], [-3.062, 5.328, -7.27], [0.006, 5.345, -7.27], [-1.526, 7.987, -7.241], [-1.539, 2.681, -7.241], [1.541, 2.668, -7.222], [-3.066, 5.328, -5.36], [-1.539, 2.674, -5.348], [0.004, 5.339, -5.36], [0.008, -0.005, -5.348], [1.538, 2.665, -5.341], [1.546, 0.886, -4.724], [-3.076, 3.556, -4.723], [-1.535, 6.216, -4.724], [3.082, 3.556, -4.724], [0.001, 3.561, -4.724], [1.538, 0.888, -2.831], [-3.077, 3.553, -2.831], [-1.538, 6.217, -2.831], [3.077, 3.553, -2.831], [0.0, 3.553, -2.831], [0.0, 1.776, -2.204], [-4.615, 4.441, -2.204], [-3.077, 7.105, -2.204], [1.538, 4.441, -2.204], [-1.538, 4.441, -2.204], [0.0, 1.776, -0.317], [-4.615, 4.441, -0.317], [-3.077, 7.105, -0.317], [1.538, 4.441, -0.317], [-1.538, 4.441, -0.317], [-3.077, 5.329, 0.307], [-1.538, 2.664, 0.307], [0.0, 5.329, 0.307], [0.0, 0.0, 0.307], [1.538, 2.664, 0.307], [-3.077, 5.329, 2.2], [-1.538, 2.664, 2.2], [0.0, 5.329, 2.2], [0.0, 0.0, 2.2], [1.538, 2.664, 2.2], [0.0, 1.776, 2.831], [-4.615, 4.441, 2.831], [-3.077, 7.105, 2.831], [1.538, 4.441, 2.831], [-1.538, 4.441, 2.831], [-0.001, 1.777, 4.725], [-4.617, 4.439, 4.723], [-3.077, 7.102, 4.724], [1.538, 4.438, 4.725], [-1.541, 4.441, 4.724], [1.535, 0.885, 5.344], [-3.08, 3.549, 5.344], [-1.538, 6.216, 5.347], [3.08, 3.546, 5.344], [-0.003, 3.557, 5.344], [1.532, 0.885, 7.237], [-3.081, 3.546, 7.238], [-0.009, 3.558, 7.239], [3.078, 3.539, 7.239], [-1.533, 6.218, 7.244], [-3.072, 5.33, 7.835], [1.526, 2.666, 7.835], [-1.541, 2.65, 7.835], [-6.148, 5.317, 7.881], [-0.007, 5.336, 7.882], [-3.108, 5.309, 9.721], [1.467, 2.688, 9.724], [-1.551, 2.587, 9.724], [-6.103, 5.344, 9.803], [0.04, 5.361, 9.804], [3.06, 3.507, 10.373], [-0.046, 3.557, 10.374], [1.56, 0.921, 10.388], [-3.036, 3.552, 10.388], [-1.576, 6.193, 10.493], [2.95, 1.906, 11.772], [-1.487, 4.263, 11.772], [-0.354, 6.897, 14.323], [2.259, 2.465, 14.336], [-1.35, 3.382, 14.335], [-0.048, 1.135, 14.582], [0.961, 4.713, 14.592], [-2.654, 5.57, 14.763], [2.235, 2.475, 17.218], [-0.337, 6.903, 17.203], [-1.348, 3.359, 17.205], [-2.645, 5.573, 17.237], [0.958, 4.691, 17.141], [-0.071, 1.14, 17.13], [-0.079, 1.132, 19.807], [-2.643, 5.58, 19.866], [0.958, 4.685, 19.831], [-0.332, 6.906, 19.829], [-1.352, 3.358, 19.827], [2.23, 2.468, 19.846]]}}, {"contact_face": "(111)", "contact_strains_percent": [-5.5, -5.5], "area_angstrom2": 32.8, "formula": "C32P12Sc15Si32", "electron_barrier_eV": 1.67, "hole_barrier_eV": 1.24, "interface_energy_J_per_m2": 1.79, "rough_electron_barrier_at_the_opposite_face_eV": 1.43, "k_mesh": [6, 6, 1], "largest_force_eV_per_angstrom": 0.031, "relaxation_settled": true, "thickest_mixed_layer_angstrom": 0.0, "contact_atoms": 27, "contact_atoms_over_3.6_angstrom_from_the_semiconductors": 18, "structure_from_the_learned_potential": {"lattice_angstrom": [[6.153, 0.0, 0.0], [3.077, 5.329, 0.0], [-2.554, -0.91, 35.282]], "species": ["Sc", "Sc", "Sc", "P", "P", "P", "Sc", "Sc", "Sc", "Si", "Si", "C", "C", "C", "C", "Si", "Si", "Si", "Si", "Si", "Si", "C", "C", "C", "C", "Si", "Si", "Si", "Si", "C", "C", "C", "C", "Si", "Si", "Si", "Si", "C", "C", "C", "C", "Si", "Si", "Si", "Si", "C", "C", "C", "C", "Si", "Si", "Si", "Si", "C", "C", "C", "C", "Si", "Si", "Si", "Si", "C", "C", "C", "C", "Si", "Si", "Si", "Si", "C", "C", "C", "C", "Sc", "Sc", "Sc", "P", "P", "P", "Sc", "Sc", "Sc", "P", "P", "P", "Sc", "Sc", "Sc", "P", "P", "P"], "cartesian_positions_angstrom": [[5.61, 0.913, -13.469], [2.598, 2.7, -13.471], [5.652, 4.416, -13.466], [1.541, 0.898, -11.967], [7.697, 4.453, -11.822], [4.621, 2.677, -11.763], [6.78, 2.592, -10.323], [3.613, 4.583, -10.32], [3.466, 0.856, -10.327], [6.079, 3.63, -7.897], [1.539, 0.892, -7.925], [3.114, 5.27, -7.268], [4.614, 2.666, -7.204], [7.619, 2.667, -7.266], [3.109, 0.064, -7.266], [3.047, 3.451, -7.898], [4.715, 0.913, -7.896], [0.014, -0.019, -5.356], [1.515, 2.665, -5.355], [6.166, 5.351, -5.355], [4.616, 2.665, -5.331], [4.632, 0.884, -4.722], [6.149, 3.569, -4.722], [1.538, 0.889, -4.728], [3.066, 3.541, -4.722], [4.615, 0.888, -2.831], [6.153, 3.553, -2.831], [1.538, 0.888, -2.831], [3.077, 3.553, -2.831], [3.077, 1.776, -2.204], [4.615, 4.441, -2.204], [6.153, 1.776, -2.204], [7.692, 4.441, -2.204], [3.077, 1.776, -0.317], [4.615, 4.441, -0.317], [6.153, 1.776, -0.317], [7.692, 4.441, -0.317], [0.0, 0.0, 0.307], [1.538, 2.664, 0.307], [6.153, 5.329, 0.307], [4.615, 2.664, 0.307], [0.0, 0.0, 2.2], [1.538, 2.664, 2.2], [6.153, 5.329, 2.2], [4.615, 2.664, 2.2], [3.077, 1.776, 2.831], [4.615, 4.441, 2.831], [6.153, 1.776, 2.831], [7.692, 4.441, 2.831], [3.076, 1.776, 4.722], [4.614, 4.437, 4.723], [6.153, 1.774, 4.719], [7.693, 4.438, 4.723], [4.615, 0.887, 5.345], [6.154, 3.55, 5.346], [1.537, 0.885, 5.345], [3.076, 3.55, 5.355], [4.621, 0.892, 7.235], [1.528, 0.887, 7.235], [6.155, 3.54, 7.235], [3.076, 3.549, 7.252], [6.153, 5.325, 7.842], [7.686, 2.652, 7.862], [6.148, 0.005, 7.861], [4.624, 2.66, 7.862], [6.153, 5.325, 9.716], [1.564, 2.664, 9.773], [4.6, 2.681, 9.773], [3.067, 5.302, 9.772], [3.077, 3.549, 10.323], [1.534, 0.863, 10.446], [4.601, 0.899, 10.449], [6.174, 3.555, 10.448], [6.164, 1.77, 12.021], [3.093, -0.01, 12.31], [3.095, 3.541, 12.487], [2.013, 1.747, 13.822], [5.187, 3.509, 13.827], [5.153, 0.044, 13.822], [4.105, 1.768, 15.458], [7.206, 3.554, 15.459], [1.046, -0.024, 15.459], [6.17, 1.768, 17.02], [3.093, 3.54, 17.041], [3.09, -0.01, 17.034], [5.145, -0.007, 18.628], [2.063, 1.766, 18.642], [5.146, 3.54, 18.637], [7.197, 3.556, 20.227], [1.028, -0.017, 20.227], [4.126, 1.757, 20.228]]}, "structure_relaxed_in_r2scan": {"lattice_angstrom": [[6.153, 0.0, 0.0], [3.077, 5.329, 0.0], [-2.554, -0.907, 35.268]], "species": ["Sc", "Sc", "Sc", "P", "P", "P", "Sc", "Sc", "Sc", "Si", "Si", "C", "C", "C", "C", "Si", "Si", "Si", "Si", "Si", "Si", "C", "C", "C", "C", "Si", "Si", "Si", "Si", "C", "C", "C", "C", "Si", "Si", "Si", "Si", "C", "C", "C", "C", "Si", "Si", "Si", "Si", "C", "C", "C", "C", "Si", "Si", "Si", "Si", "C", "C", "C", "C", "Si", "Si", "Si", "Si", "C", "C", "C", "C", "Si", "Si", "Si", "Si", "C", "C", "C", "C", "Sc", "Sc", "Sc", "P", "P", "P", "Sc", "Sc", "Sc", "P", "P", "P", "Sc", "Sc", "Sc", "P", "P", "P"], "cartesian_positions_angstrom": [[5.616, 0.911, -13.475], [2.592, 2.694, -13.475], [5.649, 4.423, -13.474], [1.542, 0.898, -11.969], [7.696, 4.452, -11.811], [4.62, 2.678, -11.743], [6.787, 2.587, -10.316], [3.609, 4.596, -10.312], [3.461, 0.85, -10.32], [6.084, 3.644, -7.9], [1.539, 0.891, -7.925], [3.118, 5.264, -7.264], [4.615, 2.664, -7.219], [7.615, 2.663, -7.261], [3.111, 0.069, -7.26], [3.034, 3.448, -7.902], [4.726, 0.902, -7.902], [0.016, -0.024, -5.356], [1.509, 2.664, -5.355], [6.166, 5.355, -5.355], [4.615, 2.664, -5.341], [4.634, 0.885, -4.721], [6.146, 3.57, -4.72], [1.538, 0.889, -4.725], [3.065, 3.538, -4.721], [4.615, 0.888, -2.831], [6.153, 3.553, -2.831], [1.538, 0.888, -2.831], [3.077, 3.553, -2.831], [3.077, 1.776, -2.204], [4.615, 4.441, -2.204], [6.153, 1.776, -2.204], [7.692, 4.441, -2.204], [3.077, 1.776, -0.317], [4.615, 4.441, -0.317], [6.153, 1.776, -0.317], [7.692, 4.441, -0.317], [0.0, 0.0, 0.307], [1.538, 2.664, 0.307], [6.153, 5.329, 0.307], [4.615, 2.664, 0.307], [0.0, 0.0, 2.2], [1.538, 2.664, 2.2], [6.153, 5.329, 2.2], [4.615, 2.664, 2.2], [3.077, 1.776, 2.831], [4.615, 4.441, 2.831], [6.153, 1.776, 2.831], [7.692, 4.441, 2.831], [3.076, 1.777, 4.72], [4.615, 4.439, 4.72], [6.153, 1.776, 4.718], [7.693, 4.441, 4.72], [4.614, 0.889, 5.344], [6.155, 3.552, 5.344], [1.538, 0.886, 5.343], [3.077, 3.552, 5.352], [4.622, 0.895, 7.232], [1.529, 0.889, 7.231], [6.157, 3.543, 7.232], [3.077, 3.552, 7.25], [6.154, 5.328, 7.844], [7.687, 2.654, 7.859], [6.148, 0.009, 7.859], [4.627, 2.664, 7.859], [6.154, 5.328, 9.712], [1.565, 2.671, 9.768], [4.598, 2.682, 9.768], [3.071, 5.302, 9.768], [3.078, 3.552, 10.315], [1.536, 0.865, 10.449], [4.599, 0.902, 10.451], [6.175, 3.559, 10.45], [6.162, 1.77, 12.002], [3.089, -0.009, 12.304], [3.094, 3.542, 12.49], [2.017, 1.75, 13.83], [5.181, 3.514, 13.833], [5.149, 0.04, 13.828], [4.104, 1.772, 15.473], [7.205, 3.552, 15.473], [1.041, -0.023, 15.473], [6.169, 1.769, 17.022], [3.092, 3.542, 17.047], [3.089, -0.008, 17.034], [5.143, -0.006, 18.623], [2.063, 1.768, 18.643], [5.144, 3.543, 18.639], [7.195, 3.556, 20.224], [1.029, -0.012, 20.224], [4.125, 1.76, 20.225]]}}], "notes_on_the_results": {"notes": ["the search could add or remove atoms at the chemical potentials given, as if from a reservoir, and the interface energy includes what that gained; had the two crystals been their only source, with pure elements left over, the same cells would give 3.08 J/m², or less if those elements reacted in turn"]}, "run_times": ["structure search with the learned potential PET-MAD, 2 runs (91 to 122 atoms): 395 to 666 s each on 16 vCPUs (AMD EPYC).", "r²SCAN relaxation in our DFT code, 2 runs (91 to 122 atoms): 83 to 103 s each on 16 vCPUs (Intel Xeon).", "r²SCAN single point in our DFT code (122 atoms): 373 s on 16 vCPUs (Intel Xeon).", "r²SCAN single point in our DFT code (91 atoms): 101 s on 16 vCPUs (Intel Xeon)."]}